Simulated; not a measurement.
{"formula": "WNi4", "space_group": "I4/m", "property": "relaxed structure and formation energy", "method": {"name": "r²SCAN", "program": "dft", "known_error": "On alloys and other crystals with few anions or none in our tests, it missed measured formation enthalpies by 0.05 eV per atom and volumes by 1.5% on average."}, "notes": ["A learned potential took the relaxation's first steps, and DFT finished it. No distortion of lower symmetry was looked for, except any that an order of spins or orbitals brings, so the crystal may be unstable against one.", "The values with spin–orbit coupling rest on a further run, with no atom moved. All the others leave it out.", "The hull is built from a list of measured and predicted phases of these elements, in the same method. Most of those were relaxed by a learned potential and then loosely by DFT, which in a few left the potential's cell as it was.", "In our tests the cohesive energies of 22 transition metals missed by 0.4 eV per atom on average, and a compound carries its elements' errors in proportion.", "The states at the Fermi level are averaged over about 0.1 eV.", "The formation energy is relative to bcc W and ferromagnetic fcc Ni.", "Our list of phases has no other structure of this formula, so none was compared."], "values": {"formation_energy_eV_per_atom": -0.062, "energy_above_hull_meV_per_atom": 0, "cohesive_energy_eV_per_atom": 5.38, "band_gap_eV": 0.0, "states_at_fermi_level_per_eV_per_atom": 0.87, "unenhanced_sommerfeld_coefficient_mJ_per_K2_per_mol_of_atoms": 2.05, "density_g_per_cm3": 12.24, "volume_Å3_per_atom": 11.36, "magnetic_order": "none", "formation_energy_with_spin_orbit_eV_per_atom": -0.057, "band_gap_with_spin_orbit_eV": 0.0, "states_at_fermi_level_with_spin_orbit_per_eV_per_atom": 0.88, "dimensions_of_bonding": 3, "is_polar": false, "nearest_neighbours_Å": {"Ni–Ni": 2.51, "W–Ni": 2.52}, "neighbours": {"W": "12 Ni (8 at 2.52 and 4 at 2.54 Å) [cuboctahedron]", "Ni": "9 Ni at 2.51 to 2.55 Å and 3 W (2 at 2.52 and 1 at 2.54 Å) [cuboctahedron]"}, "shortest_distances_of_other_pairs_Å": {"W–W": 3.51}, "lowest_mixture_of_other_formulas": [{"formula": "WNi3", "space_group": "Pmmn", "share_of_atoms": 0.8, "formation_energy_eV_per_atom": -0.068, "structure_is_by_analogy": true}, {"formula": "Ni", "share_of_atoms": 0.2}], "energy_above_that_mixture_meV_per_atom": -7}, "measured": ["Measured at an unlisted temperature: a = 5.730 Å and c = 3.553 Å (Transactions of the American Institute of Mining, Metallurgical and Petroleum Engineers 185, 267, 1949; COD 1523560). The relaxed volume is 2.6% smaller. In the measured cell, the relaxed fractional coordinates put every atom within 0.01 Å of its measured place.", "Measured: volume 11.67 Å³/atom (diffraction)."], "structure": {"cell": {"a": 5.685, "c": 3.514}, "sites": [["W", "2a", 0, 0, 0], ["Ni", "8h", 0.1989, 0.4006, 0]], "relaxed_in": "r²SCAN", "before_relaxation": {"source": "a measured one from the Crystallography Open Database", "space_group": "I4/m", "cell": {"a": 5.73, "c": 3.553}, "sites": [["W", "2a", 0, 0, 0], ["Ni", "8h", 0.2, 0.4, 0]]}}, "notes_on_the_results": {"notes": ["The relaxed crystal is itself among the listed phases, one from the Materials Project, and the Materials Project or the COD lists a sample in its space group.", "No lower state came from starting with parallel or opposed spins."]}, "run_times": {"relaxation_and_ground_state": ["r²SCAN single point, 15 runs: from 5 s (5 atoms, 648 k-points, light settings) to 2.4 min (5 atoms, 648 k-points, spin-polarised, light settings) on 4 vCPUs (Intel Xeon), summing to 11 min.", "r²SCAN single point, 2 runs (10 atoms, 324 k-points, spin-polarised, light settings): 23 to 67 s each on 16 vCPUs (Intel Xeon).", "r²SCAN relaxation (5 atoms, 768 k-points, 6 steps): 30 s on 4 vCPUs (Intel Xeon).", "r²SCAN single point with band energies (5 atoms, 768 k-points, bands at 537 k-points): 22 s on 4 vCPUs (Intel Xeon).", "r²SCAN single point with density of states (5 atoms, 375 k-points, 3,000-point k-mesh for the density of states): 10 s on 4 vCPUs (Intel Xeon).", "r²SCAN+SOC single point with density of states (5 atoms, 375 k-points, 3,000-point k-mesh for the density of states): 40 s on 16 vCPUs (Intel Xeon).", "Together these used 83 vCPU-minutes."]}}